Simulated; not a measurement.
{"formula": "Cu2Ga2TeS3", "space_group": "C2", "property": "piezoelectric response", "method": {"name": "r²SCAN, from the Berry phases and stresses of strained cells, the Born charges and the vibrations at Γ, at 0 K", "program": "dft", "known_error": "In our tests of r²SCAN on three crystals like wurtzite, d₃₃ was 2 to 20% from the measured one, and a soft crystal's coefficients, or those whose electrons' and atoms' parts largely cancel, can be much further off."}, "notes": ["The coefficients are the independent ones of one domain, in Voigt's notation, with x along a and y in the plane of a and b. e is for a held strain, and d for a free crystal.", "The values leave out spin–orbit coupling.", "The remaining notes are on the crystal's structure and ground state.", "r²SCAN puts Cu's and Ag's filled d levels too high, so such a compound's gap is typically 0.6 to 1.1 eV too narrow, and can close."], "caution": "Some of these results are doubtful; see the notes after them.", "structure": {"cell": {"a": 12.141, "b": 5.484, "c": 5.513, "beta": 116.31}, "sites": [["Cu", "4c", 0.1382, 0, 0.8629], ["Ga", "4c", 0.1301, 0.5417, 0.3961], ["Te", "2a", 0, 0.2593, 0], ["S", "2b", 0, 0.78, 0.5], ["S", "4c", 0.25, 0.2769, 0.746]], "relaxed_in": "r²SCAN", "starting_structure": "a calculated one from the Open Quantum Materials Database"}, "values": {"largest_longitudinal_e_C_per_m2": 0.05, "largest_longitudinal_d_pC_per_N": 0.5, "largest_shear_d_pC_per_N": 1.0, "size_of_hydrostatic_d_pC_per_N": 0.5, "largest_longitudinal_g_mV_m_per_N": 5.1, "largest_thickness_coupling_k2_percent": 0.0, "largest_shear_thickness_coupling_k2_percent": 0.0, "largest_clamped_film_e31f_C_per_m2": 0.05, "largest_harvesting_figure_GPa": 0.0, "e_C_per_m2": {"e14": 0.01, "e16": 0.01, "e21": -0.02, "e22": -0.02, "e23": -0.06, "e25": 0.01, "e34": -0.02, "e36": 0.02}, "d_pC_per_N": {"d14": 0.2, "d16": 0.1, "d21": 0.1, "d22": 0.2, "d23": -0.7, "d25": 0.6, "d34": -0.4, "d36": 0.4}, "elastic_constants_GPa": {"C11": 123, "C12": 60.5, "C13": 44.1, "C22": 104, "C23": 59.2, "C33": 120, "C44": 47.5, "C55": 32.0, "C66": 48.4, "C15": -13.3, "C25": 0.6, "C35": 13.7, "C46": -0.3}}, "ground_state": {"method": "r²SCAN", "program": "dft", "energy_above_hull_meV_per_atom": 42, "magnetic_order": "none"}, "notes_on_the_results": {"notes": ["The longitudinal e is largest in size along (x, y, z) = (−0.27, 0.64, 0.72), at −0.05 C/m². Of that, +0.11 comes from the electrons with the atoms held, and −0.16 from the atoms' shifts, to which the vibration at 216 cm⁻¹ (53% Ga and 41% Te, by kinetic energy) gives −0.13.", "A plate's most nearly longitudinal thickness vibration has a coupling k² of under 0.1%, however the plate is cut. A shear thickness vibration's k² is under 0.1% in any cut.", "In a film that its substrate holds in the plane, the transverse coefficient e₃₁,f, which is the charge on its faces for a stretch in the plane, is up to 0.05 C/m² in size, with the film's normal along b. With that normal, e₃₁,f is −0.05 C/m² for a stretch along (x, y, z) = (−0.19, 0.00, 0.98), against −0.01 for one across that. Of the −0.05, +0.29 comes from the electrons with the atoms held, and −0.34 from the atoms' shifts. The harvesting figure e₃₁,f²/ε is under 0.1 GPa.", "In size, the largest longitudinal d is 0.5 pC/N, along (x, y, z) = (−0.32, 0.55, 0.78). The largest voltage coefficient g of a plate with electrodes on its faces, which is d over the free crystal's permittivity, both along its normal, is 5.1 mV m/N, along (x, y, z) = (−0.32, 0.54, 0.78). The largest shear coefficient of any cut is 1.0 pC/N in size, with the field along b, and the shear in the plane normal to the field. The hydrostatic coefficient, which is the polarisation that an equal pressure on all sides gives, is 0.5 pC/N in size. For a field along the polar axis, in whichever sense gives the larger result, the least of the three principal strain coefficients is −0.2 pC/N. That is no further from zero than its error of 0.8 pC/N, so its sign isn't settled.", "No total e here reaches 0.1 C/m², and two programs' values can differ by 0.02 C/m², so e and the figures that follow from it are rough."]}, "run_times": {"this_property": ["r²SCAN DFPT Γ-point phonons, permittivity and Born charges with their ground state (8 atoms, 128 k-points, 432-point k-mesh for the density and further k-points of its own for the field's response): 2.4 min on 16 vCPUs (AMD EPYC).", "r²SCAN single point with Berry-phase polarisation, 9 runs (8 atoms, 648 k-points): 34 to 79 s each on 16 vCPUs (AMD EPYC), summing to 8.4 min.", "Together these used 2.9 vCPU-hours."]}}